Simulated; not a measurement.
{"formula": "Cu3TaTeS3", "space_group": "R3m", "property": "electronic permittivity and Born charges", "method": {"name": "HSE06 perturbation theory, with the ions held, on the structure from r²SCAN", "program": "dft", "known_error": "In our tests of HSE06 on 19 crystals without moments, the electronic permittivity was typically 2% from the measured one, and at worst 35% too low."}, "notes": ["The indices and the reflectance, at normal incidence, hold well below the gap and above the vibrations, and the polarisability is by Clausius and Mossotti's relation. A single permittivity is a mean over directions, and the single index and the reflectance follow from the mean electronic permittivity. The principal indices are listed lowest first, and the birefringence is their spread.", "Tensors have x along a and y in the plane of a and b, and a Born tensor is that of the atom at its site's listed position, with a row for each direction of the field.", "The structure's stability wasn't tested in HSE06.", "The values leave out spin–orbit coupling.", "The remaining notes are on the crystal's structure and ground state.", "r²SCAN puts Cu's and Ag's filled d levels too high, so such a compound's gap is typically 0.6 to 1.1 eV too narrow, and can close."], "structure": {"cell": {"a": 8.073, "c": 9.37}, "sites": [["Cu", "9b", 0.1631, 0.8369, 0], ["Ta", "3a", 0, 0, 0.1708], ["Te", "3a", 0, 0, 0.4526], ["S", "9b", 0.1788, 0.8212, 0.7524]], "relaxed_in": "r²SCAN", "starting_structure": "a calculated one, made by putting other elements into a structure from the Materials Project or the Crystallography Open Database and relaxing it with the learned potential PET-OMat"}, "values": {"electronic_permittivity": 5.88, "refractive_index": 2.43, "principal_refractive_indices": [2.407, 2.407, 2.46], "birefringence": 0.053, "reflectance_below_the_gap": 0.173, "electronic_polarisability_Å3_per_formula_unit": 26.1, "electronic_permittivity_tensor": [[5.79, 0, 0], [0, 5.79, 0], [0, 0, 6.05]], "born_charges_e": [{"site": "Cu", "mean": 0.32, "tensor": [[0.32, 0.03, 0.11], [0.03, 0.36, -0.07], [0.09, -0.05, 0.27]]}, {"site": "Ta", "mean": 2.17, "tensor": [[2.24, 0, 0], [0, 2.24, 0], [0, 0, 2.03]]}, {"site": "Te", "mean": -0.42, "tensor": [[-0.05, 0, 0], [0, -0.05, 0], [0, 0, -1.15]]}, {"site": "S", "mean": -0.9, "tensor": [[-1.36, 0.49, -0.46], [0.49, -0.79, 0.27], [-0.5, 0.29, -0.56]]}]}, "ground_state": {"method": "r²SCAN", "program": "dft", "energy_above_hull_meV_per_atom": 0, "magnetic_order": "none"}, "run_times": {"this_property": ["HSE06 single point (8 atoms, 32 k-points): 19 s on 16 vCPUs (AMD EPYC).", "HSE06 DFPT permittivity and Born charges with their ground state (8 atoms, 32 k-points, further k-points of its own for the field's response): 84 s on 16 vCPUs (AMD EPYC).", "Together these used 27 vCPU-minutes."]}}